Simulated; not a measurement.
{"formula": "Ta5Nb2Pt", "space_group": "C2/m", "property": "Bader charges", "method": {"name": "r²SCAN, with Bader's analysis of the density", "program": "our DFT code", "known_error": "In our tests on over 100 crystals, our DFT code's and VASP's mean charges of an element differed by 0.01 e in the median, and by about 0.3 e at most, in perchlorates, where our DFT code's match a calculation with all the electrons."}, "notes": ["Sites are numbered by element in the order of the structure's list, and are given only where an element's atoms differ by 0.05 e or more.", "A Bader charge is not an oxidation state: in a salt it's usually smaller, and in an alloy it also counts how the atoms share the space.", "Our own script averages the atoms' charges, and gives any maximum of the density on a bond between two like atoms of a non-metal or metalloid to those atoms.", "Electrons between the atoms, as in an electride, count as an atom's unless the density has a maximum there.", "The values leave out spin–orbit coupling."], "values": {"mean_charges_e": {"Ta": 0.17, "Nb": 0.32, "Pt": -1.49}, "charges_of_unlike_sites_e": {"Ta1": 0.06, "Ta2": 0.2}, "mean_basin_volumes_Å3": {"Ta": 17.3, "Nb": 16.1, "Pt": 21.8}}, "structure": {"cell": {"a": 10.863, "b": 9.131, "c": 2.867, "beta": 99.56}, "sites": [["Ta", "2a", 0, 0, 0], ["Ta", "8j", 0.1266, 0.2485, 0.7404], ["Nb", "4i", 0.2511, 0, 0.4911], ["Pt", "2b", 0, 0.5, 0]], "relaxed_in": "r²SCAN", "starting_structure": "a calculated one from the Alexandria database"}, "ground_state": {"method": "r²SCAN", "program": "our DFT code", "energy_above_hull_meV_per_atom": 68, "magnetic_order": "none"}, "run_times": {"this_property": ["Our DFT code, r²SCAN single point with Bader charges (8 atoms, 704 k-points): 23 s on 16 vCPUs (AMD EPYC)."]}}